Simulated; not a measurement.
{"formula": "Fe2Co", "space_group": "P-3m1", "property": "magnetocrystalline anisotropy and orbital moments", "method": {"name": "r²SCAN with spin–orbit coupling, in the projected form, by second variation, summed by tetrahedra", "program": "dft", "known_error": "On 20 ferromagnetic metals in our tests, given their measured structures and orders, it had the measured easy direction for 16 and the anisotropy constant within a factor of two for 10, but another order can reverse its sign. r²SCAN has no unique form for spins that can tilt. On 60 random magnets with small cells, in the DFT code but with smearing, older PAW data and coarser k-meshes, the spin–orbit part in its multicollinear form, which we trust less, differed from the projected form's by a median of 21%, and had the other sign for 6. In the projected form, second variation came within 10% of self-consistent runs for 56 of the 58 of those that had both."}, "notes": ["The anisotropy field is 2K/M, the magnetic hardness is √(K/μ₀M²), and the bound on the energy product is for a coercivity as large as that field.", "The anisotropy is for 0 K, and includes the dipolar energy. We haven't tested the orbital moments against measurements.", "An element's sites are numbered as they come in the structure.", "The remaining notes are on the crystal's structure and ground state.", "r²SCAN puts the magnetic metals Cr, Fe and Co too low in energy beside many of their compounds, so one that has been made can seem unstable, most of all where that element is among its competing phases.", "r²SCAN can give a metal moments that are too large, or that the real one lacks, and can choose the wrong order."], "caution": "The crystal's structure or ground state is in some doubt; see the notes after the results.", "values": {"anisotropy_constant_MJ_per_m3": 0.16, "anisotropy_energy_meV_per_magnetic_atom": 0.011, "easy_axis": "c", "direction_is_clear_of_the_k_point_error": true, "anisotropy_field_T": 0.16, "magnetic_hardness_parameter": 0.18, "bound_on_the_energy_product_kJ_per_m3": 299, "spin_magnetisation_T": 2.47, "orbital_moments_μB": {"spins along c": {"Fe1": 0.05, "Fe2": 0.052, "Co": 0.079}, "spins along a": {"Fe1": 0.05, "Fe2": 0.051, "Co": 0.076}}}, "measured": ["Measured on Fe2Co (phase not stated): saturation magnetisation 2.43 T (298 K, saturation induction, approximate composition)."], "structure": {"cell": {"a": 4.019, "c": 4.91}, "sites": [["Fe", "2c", 0, 0, 0.2503], ["Fe", "2d", "1/3", "2/3", 0.0804], ["Co", "2d", "1/3", "2/3", 0.5823]], "relaxed_in": "r²SCAN", "starting_structure": "a calculated one from the Alexandria database"}, "ground_state": {"method": "r²SCAN", "program": "dft", "energy_above_hull_meV_per_atom": 55, "magnetic_order": "ferromagnetic"}, "notes_on_the_results": {"notes": ["Spin–orbit coupling is added to the collinear state by second variation. In r²SCAN the spin moments within atomic spheres are Fe1 2.85, Fe2 2.81, Co 2.04 μB. The magnetic atoms are taken to be those of Fe1, Fe2 and Co.", "The easy axis is c. Spins at right angles to it, along a, cost 0.0114 meV per magnetic atom more, so K = 0.160 MJ/m³, to within about 0.013 from the k-points and how they are summed.", "In meV per magnetic atom, the energy along a less that along c is made of +0.0105 from spin–orbit coupling in second variation with smearing, +0.0019 from removing the smearing and −0.0009 from the dipolar fields between the atoms (without a sample's shape). Half the change in each element's spin–orbit energy is Fe +0.0067, Co +0.0038. That splits what two elements cause together equally between them, and would add up to the first part if second order were exact.", "Orbital moments are means over a site's atoms, projected on orthogonalised (Löwdin) atomic orbitals, in second variation, and positive where parallel to the atom's spin.", "The dipolar part is summed over the spin density of the run without spin–orbit coupling. It leaves out each atom's field on itself, taking an atom to be all the points that lie nearest to it.", "In its projected form, r²SCAN sees the spin density only along the direction that is being tested, so a tilt of the spins away from that direction has no exchange field.", "The finest k-mesh has 3,888 points. The directions' energies are summed on it by tetrahedra, which have no smearing but converge more slowly with the k-mesh. The density, the spin and orbital moments and the elements' shares have a Gaussian smearing of 0.1 eV. The PAW data and the cutoff, of 561 eV, are the defaults of the DFT code.", "The remaining notes are on the crystal's structure and ground state.", "Another structure of this formula, one from Alexandria in space group Cmmm, lies 53 meV per atom below the crystal."]}, "run_times": {"this_property": ["r²SCAN single point (6 atoms, 486 k-points, spin-polarised): 9 s on 4 vCPUs (Intel Xeon).", "NumPy and SciPy, dipolar sum over the spin density: 2 s on 4 vCPUs (Intel Xeon).", "r²SCAN single point with force-theorem magnetic anisotropy, continued from the converged state (6 atoms, 486 k-points, 3,888-point k-mesh for the non-self-consistent bands, spin-polarised): 96 s on 4 vCPUs (Intel Xeon).", "Together these used 7.1 vCPU-minutes."]}}